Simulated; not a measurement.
{"formula": "BaRh2In2", "space_group": "I4/mmm", "property": "relaxed structure and formation energy", "method": {"name": "r²SCAN", "program": "dft", "known_error": "On alloys and other crystals with few anions or none in our tests, it missed measured formation enthalpies by 0.05 eV per atom and volumes by 1.5% on average. Its competing phases and elements may have used any of our builds. Put on one zero, their energies agreed within 0.13 meV per atom in nine of ten, but about one magnetic run in fifty ended in another state."}, "notes": ["A learned potential took the relaxation's first steps, and DFT finished it. No distortion of lower symmetry was looked for, except any that an order of spins or orbitals brings, so the crystal may be unstable against one.", "The hull is built from a list of measured and predicted phases of these elements, in the same method. Most of those were relaxed by a learned potential and then loosely by DFT, which in a few left the potential's cell as it was.", "In our tests the cohesive energies of 22 transition metals missed by 0.4 eV per atom on average, and a compound carries its elements' errors in proportion.", "The states at the Fermi level are averaged over about 0.1 eV.", "The formation energy is relative to bcc Ba, fcc Rh and tetragonal In."], "structure": {"cell": {"a": 4.717, "c": 10.813}, "sites": [["Ba", "2a", 0, 0, 0], ["Rh", "4d", 0, 0.5, 0.25], ["In", "4e", 0, 0, 0.3591]], "relaxed_in": "r²SCAN", "before_relaxation": {"source": "a calculated one from the Open Quantum Materials Database", "space_group": "I4/mmm", "cell": {"a": 4.741, "c": 10.922}, "sites": [["Ba", "2a", 0, 0, 0], ["Rh", "4d", 0, 0.5, 0.25], ["In", "4e", 0, 0, 0.3607]]}}, "values": {"formation_energy_eV_per_atom": -0.489, "energy_above_hull_meV_per_atom": 36, "cohesive_energy_eV_per_atom": 4.03, "band_gap_eV": 0.0, "states_at_fermi_level_per_eV_per_atom": 0.24, "unenhanced_sommerfeld_coefficient_mJ_per_K2_per_mol_of_atoms": 0.56, "density_g_per_cm3": 7.9, "volume_Å3_per_atom": 24.06, "magnetic_order": "none", "dimensions_of_bonding": 3, "is_polar": false, "nearest_neighbours_Å": {"Rh–In": 2.64, "Ba–Rh": 3.59}, "neighbours": {"Ba": "8 Rh at 3.59 Å and 10 In (8 at 3.67 and 2 at 3.88 Å)", "Rh": "4 In at 2.64 Å, 4 Rh at 3.34 Å and 4 Ba at 3.59 Å", "In": "4 Rh at 2.64 Å, 1 In at 3.05 Å and 5 Ba (4 at 3.67 and 1 at 3.88 Å)"}, "lowest_mixture_of_other_formulas": [{"formula": "Ba3Rh4In4", "space_group": "I-43m", "share_of_atoms": 0.733, "formation_energy_eV_per_atom": -0.53, "structure_is_from": "OQMD"}, {"formula": "RhIn", "space_group": "Pm-3m", "share_of_atoms": 0.267, "formation_energy_eV_per_atom": -0.515, "structure_is_from": "the Materials Project"}], "energy_above_that_mixture_meV_per_atom": 36}, "notes_on_the_results": {"notes": ["Another structure of this formula, one from Alexandria in space group Fddd, lies 26 meV per atom below the crystal. That structure has a formation energy of −0.516 eV per atom and 24.8 Å³ per atom, and is listed with 10 atoms in its primitive cell. On its own mesh of k-points, that structure's gap is 0.1 eV in r²SCAN (a full calculation, which looks between those k-points, may find it up to 1 eV narrower, or closed).", "No lower state came from starting with parallel spins.", "It has no gap, as the valence and conduction bands overlap, by at least 0.50 eV."]}, "run_times": {"relaxation_and_ground_state": ["The learned potential PET-MAD, first guess at the structure, which DFT may not use (5 atoms): 12 s on 4 vCPUs (Intel Xeon).", "r²SCAN single point, 5 runs (5 atoms): from 9 s to 15 s (both of those: 256 k-points, spin-polarised, light settings) on 4 vCPUs (Intel Xeon), summing to 56 s.", "r²SCAN relaxation (5 atoms, 400 k-points, 4 steps): 19 s on 4 vCPUs (Intel Xeon).", "r²SCAN single point with band energies, 2 runs (5 atoms, 400 k-points): 10 s (bands at 23 k-points) and 22 s (bands at 153 k-points) on 4 vCPUs (Intel Xeon).", "r²SCAN single point with band energies (5 atoms, 400 k-points, bands at 557 k-points): 24 s on 16 vCPUs (Intel Xeon).", "Together these used 14 vCPU-minutes."]}}